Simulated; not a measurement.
{"formula": "Cd2FeNpO6", "space_group": "P-1", "property": "magnetic ground state among collinear orders", "method": {"name": "r²SCAN+U (U = 2.5 eV on Fe and 1 eV on Np)", "program": "dft", "known_error": "On oxides and halides with a U in our tests, it told rightly whether a magnet has a net moment or is an antiferromagnet in 158 of 184, missed measured ordered moments by 0.3 μB on average, and gave an order to 10 of 11 that really have none."}, "notes": ["The moments are spins alone, and a site's is that within a sphere whose radius is about 0.4 of its atom's shortest bond.", "A label such as O1 counts that element's sites, in the structure's order.", "The values with spin–orbit coupling rest on a further run, with no atom moved and the spins started along c. All the others leave it out. A small change in an actinide's spin doesn't show that the coupling matters little.", "The moments on neptunium are the spins alone, without the orbital moment, which opposes the spin and is usually as large or larger. The real moments on neptunium, and their order, may be quite different, or they may vanish.", "In our tests on oxides, the gap in r²SCAN with a U missed measured ones by 0.5 eV on average, and was about as often too wide as too narrow."], "caution": "Some of these results are doubtful; see the notes after them.", "structure": {"cell": {"a": 5.522, "b": 5.574, "c": 5.765, "alpha": 90.91, "beta": 118.42, "gamma": 119.05}, "sites": [["Cd", "2i", 0.4599, 0.7339, 0.1825], ["Fe", "1a", 0, 0, 0], ["Np", "1g", 0, 0.5, 0.5], ["O", "2i", 0.1026, 0.7352, 0.25], ["O", "2i", 0.1212, 0.8608, 0.7678], ["O", "2i", 0.4885, 0.6301, 0.7573]], "relaxed_in": "r²SCAN+U (U = 2.5 eV on Fe and 1 eV on Np)", "starting_structure": "a calculated one from the Alexandria database"}, "values": {"magnetic_order": "ferromagnetic", "kind_of_order_is_decided_in_this_method": true, "net_moment_μB_per_formula_unit": 5.0, "magnetisation_T": 0.45, "site_moments_μB": {"Fe": 3.38, "Np": 1.21, "O1": -0.04, "O3": -0.04}, "with_spin_orbit": {"sizes_of_spin_moments_μB": {"Fe": 3.38, "Np": 1.12}, "net_spin_moment_μB_per_formula_unit": 4.94}, "without_it_on_the_same_k_points": {"sizes_of_spin_moments_μB": {"Fe": 3.38, "Np": 1.21}, "net_spin_moment_μB_per_formula_unit": 5.0}, "list_of_orders": [{"order": "parallel spins", "energy_meV_per_magnetic_atom": 0}, {"order": "spins opposed in none of the Fe–Np pairs at 3.98 Å, 1/4 at 4.03 Å and half of the Fe–Fe pairs at 5.52 Å", "energy_meV_per_magnetic_atom": 9.3}, {"order": "spins opposed in none of the Fe–Np pairs at 3.98 Å, half at 4.03 Å and all of the Fe–Fe pairs at 5.52 Å", "energy_meV_per_magnetic_atom": 15.4}]}, "ground_state": {"method": "r²SCAN+U", "program": "dft", "energy_above_hull_meV_per_atom": 97}, "notes_on_the_results": {"notes": ["By their coarse meshes of k-points, the list's energies can be several meV off.", "The pairs that O bridges at over 140° are Fe–O–Np at 3.98 Å (146°) and 4.03 Å (145 to 146°).", "This is the lowest state found from 14 collinear starts. The list's distances and energies, per Fe or Np atom, are from rougher runs with fewer k-points, on the structure relaxed from parallel spins. With the two compared states relaxed and with the full k-points, the best other state of short period (spins opposed in none of the Fe–Np pairs at 3.98 Å, half at 4.03 Å and all of Fe–Fe at 5.52 Å) lies 15.0 meV per Fe or Np atom higher. An order that turns over less often, as with two layers up and two down, or unevenly, as with one spin in four, lies closer to parallel spins, at +9.3 meV per Fe or Np atom with the full k-points, but isn't counted as the best other state. The list leaves out further states, from +21 up.", "The electrons with a U may settle in several states, and this is the lowest that a search found in this cell. An order of f orbitals can distort a crystal far more here than it really does."]}}